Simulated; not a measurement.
{"step": "Zn(iPr-amd)(C2H5)* → Zn(C2H5)* + iPr-amd*", "abbreviations": {"iPr-amd": "N,N'-diisopropylacetamidinate, C8H17N2"}, "face": "Cu(111)", "about": "Part of a network of reactions for the thermal atomic layer deposition of Cu on itself. The slab was cut from the crystal at rev-vdW-DF2's lattice (a = 3.608 Å), and is 6.2 Å thick, with its lowest 50% of atoms held. In rev-vdW-DF2's tests of this slab with Cl, CO and an adatom, a finer k-mesh than the energies' moved an energy of adsorption by up to 0.02 eV (1.4%), a wider cell (where the site was the same) by 0.03 eV (2.2%), and more held layers by 0.04 eV (3.0%), where the percentages are of those energies' mean size.", "method": "Plane-wave PAW DFT in our DFT code. rev-vdW-DF2 made the structures and vibrations, from starts that learned potentials proposed, and r²SCAN+rVV10, optB88-vdW and RPBE are single points on those structures. optB88-vdW is close kin to rev-vdW-DF2, so their agreement shows little, and RPBE has no dispersion, so it binds large fragments too weakly. A star marks what is adsorbed. Each fragment is alone in its cell on a clean face, where a film that grows is crowded and rough. Energies are electronic, with no zero-point energy unless they say so. The slab is Cu100, with its lowest 50 atoms held, in a cell of 1.41 nm² by 25 Å, with a dipole correction. Its k-mesh is 2×2 shifted for structures and 3×3 shifted for energies, which are extrapolated from a Gaussian smearing of 0.2 eV. Each energy had a search for lower electronic states. rev-vdW-DF2's also tested for a magnet, and the other methods have spin only where it found one. Wavenumbers are with the slab held still, so by the reduced mass the stretch of a bond to one of its atoms is too low, by up to about half where that atom is much the lighter. Reactants and products are each at their lowest found, and apart, from runs that aren't among those timed here. Free molecules and solids were relaxed in rev-vdW-DF2 too, in cells and meshes of their own, and each method has one cutoff for them and the slab. Atoms count as bonded within 1.22 times the sum of their covalent radii plus 0.1 Å, and hollows of different stacking aren't told apart.", "search": "The learned potential PET-MAD began 32 scans, and refined the lowest, which it also tried at 24 other places. Another learned potential climbed from 32 copies of the lowest tops. DFT tried 2 of the lowest paths, and a lower one may exist. Moves between sites and conformers are taken to be faster than the step. One calculator jumped between all these structures, which is the likely cause of any warning on its trajectory's energy.", "known_errors": ["Against 15 barriers of small molecules on Ru, Rh, Ir and NiAl, derived from measurements (three are those of functionals that match molecular beams, one of them RPBE), the mean absolute error was 0.41 eV (46% of the mean size) in rev-vdW-DF2, 0.50 (55%) in r²SCAN+rVV10, 0.35 (39%) in optB88-vdW and 0.16 (18%) in RPBE. On average rev-vdW-DF2 put the 7 from the gas 0.56 eV (77%) too low, the 5 splittings on the surface 0.29 eV (31%) too low and the 3 recombinations 0.28 eV (22%) too high. In rev-vdW-DF2, 29 differences between them of over 0.2 eV (0.87 on average) were 58% off, and 86% had the right sign. So rev-vdW-DF2 missed our pass mark (0.2 eV and 25%, with differences under 50% off and 85% right in sign). RPBE met it. Trends between faces are barely tested. No measured case had a halogen, a precursor or a large ligand, or was on Mo or a silicide.", "In all 26 whole reactions that were checked against tabulated enthalpies (of metal halides, carbonyls and RuO₄), all four methods put the way from the gaseous precursor to the film too far uphill, by a mean 1.6 to 1.9 eV a molecule (47% to 57% of the mean size). Their spread doesn't show this error, and how it's shared among the steps is unknown.", "A random 162 steps were searched again on PET-MAD alone, about three times as hard and from another seed. In rev-vdW-DF2 its top was over 0.1 eV lower (about 14% of a typical barrier) in 24, and that much higher in 11. Only 10 of the lower ones were converged saddles that lead to the products, and those were at most 0.5 eV lower.", "As a test of the program alone, VASP made r²SCAN+rVV10 single points on the same structures for 1099 steps of smaller fragments without spin. Its barriers differed from our DFT code's by a mean 0.004 eV (0.6% of their mean size), and by at most 0.03."], "outcome": "The top is a saddle that was converged on DFT's forces, with a negative curvature along its mode. DFT relaxations from its two sides gave the structures before and after it. Those could stop at 0.05 eV/Å, so either may be a shelf and no true minimum.", "top_above_the_reactants_eV": {"rev-vdW-DF2": -0.05, "r²SCAN+rVV10": 0.01, "optB88-vdW": -0.05, "RPBE": -0.17, "range": "0.18 eV, of values near zero (0.06 eV without RPBE)"}, "top_above_the_free_molecule_eV": {"rev-vdW-DF2": -1.53, "r²SCAN+rVV10": -2.03, "optB88-vdW": -1.73, "RPBE": 0.78, "range": "2.81 eV, 185% of their mean size (0.50 eV without RPBE)", "signs": "differ, but only by RPBE's"}, "reaction_energy_eV": {"rev-vdW-DF2": -0.21, "r²SCAN+rVV10": -0.15, "optB88-vdW": -0.17, "RPBE": -0.61, "range": "0.46 eV, 161% of their mean size (0.06 eV without RPBE)", "signs": "agree"}, "rates": {"about": "By transition-state theory, at kT/h over the highest in free energy of the top and the two sides, with no tunnelling, diffusion or count of equivalent paths. Where two fragments meet, a constant is per site, and is to be multiplied by both coverages. The adsorbate's atoms vibrate harmonically on a rigid slab, with imaginary modes and those under 50 cm⁻¹ raised to that, which understates the entropy of what is loosely bound.", "°C": [200, 300, 400], "forward": {"rev-vdW-DF2_zero_point_change_to_the_top_eV": 0.02, "rev-vdW-DF2_prefactor_over_the_top_at_300_°C_per_s": "2.8e+12", "log10_rate_constant_per_s": {"rev-vdW-DF2": [12.7, 12.7, 12.7], "r²SCAN+rVV10": [12.1, 12.2, 12.2], "optB88-vdW": [12.7, 12.7, 12.7], "RPBE": [13.0, 13.1, 13.1], "range": [0.9, 0.9, 0.9], "range_without_RPBE": [0.6, 0.5, 0.5]}}, "backward": {"rev-vdW-DF2_zero_point_change_to_the_top_eV": 0.01, "rev-vdW-DF2_prefactor_over_the_top_at_300_°C_per_s": "2.0e+11", "log10_rate_constant_per_s": {"rev-vdW-DF2": [9.5, 9.8, 10.0], "r²SCAN+rVV10": [9.5, 9.8, 10.0], "optB88-vdW": [9.9, 10.2, 10.3], "RPBE": [5.5, 6.7, 7.5], "range": [4.4, 3.5, 2.8], "range_without_RPBE": [0.4, 0.4, 0.3]}}, "from_the_gas": {"about": "Of an ideal gas that is trapped at every collision, and then either leaves or takes this step, on 15 sites a nm².", "collisions_per_site_and_s_at_10_Pa": [5300.0, 4800.0, 4400.0], "log10_chance_per_collision": {"rev-vdW-DF2": [0.0, 0.0, 0.0], "r²SCAN+rVV10": [0.0, 0.0, 0.0], "optB88-vdW": [0.0, 0.0, 0.0], "RPBE": [-17.6, -15.7, -14.3], "range": [17.6, 15.7, 14.3], "range_without_RPBE": [0.0, 0.0, 0.0]}}}, "in_rev-vdW-DF2": {"apart": {"Zn(iPr-amd)(C2H5)*": "Zn to 3 Cu; N to 2 Cu", "Zn(C2H5)*": "Zn to 3 Cu", "iPr-amd*": "N to 1 Cu (×2)"}, "along_the_path": {"before": {"eV_against_the_top_on_the_structures_mesh": -0.01, "parting_Zn1–N14_Å": 2.23, "bonded": "Zn to 3 Cu; N to 1 Cu (×2)"}, "top": {"eV_against_the_top_on_the_structures_mesh": 0.0, "parting_Zn1–N14_Å": 2.48, "bonded": "Zn to 3 Cu; N to 1 Cu (×2)"}, "after": {"eV_against_the_top_on_the_structures_mesh": -0.15, "parting_Zn1–N14_Å": 4.31, "bonded": "Zn to 3 Cu; N to 2 Cu; N to 1 Cu"}}, "at_the_top": {"bonds_to_the_slab_Å": {"Zn1–Cu(s)": [2.46, 2.49, 2.78], "N14–Cu(s)": [2.04], "N25–Cu(s)": [2.0]}, "own_bonds_Å": {"Zn1–C2": 1.99, "C2–C5": 1.52, "C9–C13": 1.51, "C13–N14": 1.36, "N14–C15": 1.5, "C15–C17": 1.53, "C15–C21": 1.53, "C13–N25": 1.33, "N25–C26": 1.49, "C26–C28": 1.53, "C26–C32": 1.53}, "bader_charge_e": -0.19, "bader_charges_e": {"Zn1": 0.58, "C2": -0.26, "C5": 0.04, "C9": 0.02, "C13": 0.99, "N14": -1.09, "C15": 0.32, "C17": 0.02, "C21": 0.01, "N25": -1.1, "C26": 0.33, "C28": 0.02, "C32": 0.02}, "work_function_eV": {"clean": 5.04, "with_it": 4.09}, "d_band_centre_of_the_bonded_atoms_when_clean_eV": -2.45, "largest_move_of_a_slab_atom_Å": 0.23, "wavenumbers_cm-1": "39i 30 37 49 65 75 76 92 97 104 108 126 137 143 165 169 189 206 227 229 237 244 272 280 305 325 382 405 412 427 460 470 568 575 613 690 752 780 854 890 893 899 905 928 928 931 986 996 1006 1018 1106 1110 1115 1117 1125 1143 1163 1211 1265 1280 1286 1311 1340 1346 1353 1356 1365 1369 1380 1401 1413 1422 1424 1430 1432 1435 1440 1444 1447 1450 1453 1462 1473 2702 2729 2910 2920 2924 2931 2935 2940 2966 2970 2977 2986 2996 2997 3001 3005 3014 3016 3019 3025 3066 3107", "structure_Å": "Zn1 0.00 0.00 2.03; C2 0.00 -1.12 3.68; H3 0.27 -2.12 3.31; H4 -1.06 -1.16 3.99; C5 0.91 -0.71 4.84; H6 0.83 -1.42 5.68; H7 0.64 0.29 5.24; H8 1.96 -0.67 4.54; C9 1.30 2.98 4.36; H10 0.37 2.70 4.87; H11 1.45 4.06 4.49; H12 2.13 2.47 4.86; C13 1.25 2.65 2.88; N14 0.06 2.47 2.26; C15 -1.23 2.92 2.87; H16 -1.92 2.91 2.00; C17 -1.88 1.95 3.86; H18 -1.30 1.76 4.77; H19 -2.08 0.98 3.38; H20 -2.86 2.37 4.17; C21 -1.24 4.37 3.36; H22 -0.83 4.50 4.37; H23 -0.66 5.01 2.67; H24 -2.27 4.74 3.37; N25 2.38 2.55 2.18; C26 3.72 2.55 2.80; H27 4.40 2.53 1.92; C28 4.13 3.84 3.54; H29 3.76 3.89 4.57; H30 3.77 4.72 2.99; H31 5.23 3.89 3.58; C32 4.05 1.26 3.55; H33 3.81 0.39 2.92; H34 5.13 1.22 3.77; H35 3.52 1.16 4.51; Cu(s) 1.26 0.23 -0.07; Cu(s) -0.05 -1.92 0.02; Cu(s) -1.35 0.25 -0.05; Cu(s) -0.05 2.44 0.22; Cu(s) 2.49 2.47 0.19"}}, "notes": ["Whatever has over nine atoms other than H is in a wider cell than the rest. Each energy is taken against its own cell's clean slab.", "In RPBE the reactant lies above the free molecule at this structure, so that method's rates here mean little.", "No barrier was sought between the gas and its adsorbed state.", "In rev-vdW-DF2, optB88-vdW, RPBE the top lies below the reactants or the products, so the barrier is only the rise to the higher of those."], "run_times": ["a search for a fragment's poses with the learned potential PET-MAD (135 atoms): 2,535 s on 16 vCPUs (Intel Xeon).", "a search for a step's saddles with the learned potential PET-MAD (135 atoms): 1,732 s on 16 vCPUs (AMD EPYC).", "rev-vdW-DF2 search for a saddle and its ends in our DFT code, with the learned potential PET-MAD choosing the steps (135 atoms): 4,107 s on 16 vCPUs (Intel Xeon).", "rev-vdW-DF2 relaxation of a slab in our DFT code (100 atoms): 52 s on 16 vCPUs (AMD EPYC).", "rev-vdW-DF2 single point on a slab in our DFT code, with a search for lower electronic states, 3 runs (100 to 135 atoms): 39 to 1,129 s each on 16 vCPUs (AMD EPYC, Intel Xeon).", "r²SCAN+rVV10 single point on a slab in our DFT code, with a search for lower electronic states, 2 runs (100 to 135 atoms): 264 to 330 s each on 16 vCPUs (AMD EPYC).", "optB88-vdW single point on a slab in our DFT code, with a search for lower electronic states, 2 runs (100 to 135 atoms): 145 to 194 s each on 16 vCPUs (AMD EPYC, Intel Xeon).", "RPBE single point on a slab in our DFT code, with a search for lower electronic states, 2 runs (100 to 135 atoms): 118 to 130 s each on 16 vCPUs (AMD EPYC, Intel Xeon).", "searches for saddles and their ends with a learned potential, and not DFT (135 atoms): 16 s on one shared H100.", "rev-vdW-DF2 force constants of an adsorbate by finite differences in our DFT code, 6 runs (135 atoms): 1,615 to 2,957 s each on 16 vCPUs (AMD EPYC, Intel Xeon)."]}